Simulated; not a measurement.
{"fragment": "Ta(CH3)3Cl", "formula": "TaC3H9Cl", "covered_by": "C2H5*, 4 in the cell, or 2.9 a nm²", "face": "Al₃Ta(110)", "about": "Part of a network of reactions for the thermal atomic layer deposition of Al3Ta on itself. The slab was cut from the crystal at rev-vdW-DF2's lattice (a = 3.846, c = 8.550 Å), and is 8.1 Å thick, with its lowest 57% of atoms held and Al outermost. In rev-vdW-DF2 it had the lowest surface energy of 23 endings of 9 low-index faces that aren't polar, each in its smallest cell, at chemical potentials midway between those of the film's equilibria with its two neighbouring solids. In rev-vdW-DF2's tests of this slab with Cl, CO and an adatom, a finer k-mesh than the energies' moved an energy of adsorption by up to 0.01 eV (0.7%), a wider cell (where the site was the same) by 0.01 eV (0.6%), and more held layers by 0.04 eV (2.3%), where the percentages are of those energies' mean size.", "method": "Plane-wave PAW DFT in our DFT code. rev-vdW-DF2 made the structures and vibrations, from starts that learned potentials proposed, and r²SCAN+rVV10, optB88-vdW and RPBE are single points on those structures. optB88-vdW is close kin to rev-vdW-DF2, so their agreement shows little. RPBE has no dispersion, so it binds large fragments too weakly, to the slab and to each other. A star marks what is adsorbed. Energies are electronic, with no zero-point energy unless they say so. PET-MAD ran with D3 dispersion. The slab is Al66Ta18, with its lowest 48 atoms held, in a cell of 1.40 nm² by 25 Å, with a dipole correction. Its k-mesh is 2×2 shifted for structures and 3×3 for energies, which are extrapolated from a Gaussian smearing of 0.2 eV. Each energy had a search for lower electronic states. rev-vdW-DF2's also tested for a magnet, and the other methods have spin only where it found one. In a bond or a structure the slab's atoms are marked (s) and the layer's (l), and z is from the slab's highest atom under the layer alone. Atoms count as bonded within 1.22 times the sum of their covalent radii plus 0.1 Å, and hollows of different stacking aren't told apart. Wavenumbers are with the slab held still, so by the reduced mass the stretch of a bond to one of its atoms is too low, by up to about half where that atom is much the lighter. The layer is held still too, so the stretch of a heavy atom's bond to one of its light atoms can be several times too low. The layer's copies are spectators, and whatever the equation names is added to them. Every structure has that same count, which stay whole on the slab but are arranged anew, and its energy is taken against the layer alone, as its own search arranged it, which needn't be the lowest way. What is added can squeeze the spectators into the rest of a small cell, which can cost more than on a wide face at this coverage. Only a metal atom that is added, bare or in a complex, may bond to spectators, and not if one of its ligands is their like. Any other bond to one counts as another species, and so as another step. Whether such a layer would form, or last at a process's temperature, isn't tested here.", "the_layer_alone_in_rev-vdW-DF2": {"copies_by_their_bonds": {"C to 1 Al": 4}}, "known_errors": ["Against 9 binding energies of H, O and small molecules on Ru, Rh and Ir, derived from measurements, the mean absolute error was 0.33 eV (29% of the mean size) in rev-vdW-DF2, 0.49 (43%) in r²SCAN+rVV10, 0.33 (29%) in optB88-vdW and 0.29 (25%) in RPBE. In rev-vdW-DF2, all of them were too strong. RPBE's error is mostly that of NH₃ and two alkanes, which it binds too weakly or not at all. In rev-vdW-DF2, 7 differences between them of over 0.2 eV (0.61 on average) were 25% off, and 100% had the right sign. So rev-vdW-DF2 missed our pass mark (0.2 eV and 25%, with differences under 50% off and 85% right in sign). Trends between faces are barely tested. No measured case had a halogen, a precursor or a large ligand, or was on Mo or a compound.", "In all 26 whole reactions that were checked against tabulated enthalpies (of metal halides, carbonyls and RuO₄), all four methods put the way from the gaseous precursor to the film too far uphill, by a mean 1.6 to 1.9 eV a molecule (47% to 57% of the mean size). Their spread doesn't show this error, and how it's shared among the steps is unknown.", "That check is of clean faces. Among spectators only two values were checked, water's binding among O on Ru and CO's barrier to burning among O on Rh (with 0.44 of a layer, against the measured 0.5), and the mean absolute error was 0.18 eV (20% of the mean size) in rev-vdW-DF2, 0.33 (37%) in r²SCAN+rVV10, 0.18 (21%) in optB88-vdW and 0.27 (30%) in RPBE. These are too few for a pass.", "A lower arrangement may exist. A fragment that is no step's reactant has seldom had such a start.", "Of 161 random states and tops on covered faces, a search twice as long from another seed found one lower by over 0.1 eV for 29 (18%), by 1.12 eV at most, and only a higher one for 25. It found one for 1 of the 2 that had none.", "In 14 random cases with no spin in the narrower cells, VASP's r²SCAN+rVV10 gave the saddles' heights over their two ends within 0.008 eV of this program's on average (1.0% of their mean size), and 0.04 eV at worst."], "search": "The learned potential PET-MAD relaxed 68 starts, and then 32 changes to the lowest. Some were set aside, as a spectator rose out of contact with the slab (10 starts). Another learned potential relaxed the lowest again. DFT relaxed 4 of the proposed structures.", "reaction": "Ta(solid) + 3 CH4(g) + HCl(g) → Ta(CH3)3Cl* + 2 H2(g)", "its_energy_eV": {"covered": {"rev-vdW-DF2": 0.35, "r²SCAN+rVV10": 0.23, "optB88-vdW": 0.2, "RPBE": 2.28, "range": "2.08 eV, 272% of their mean size (0.15 eV without RPBE)", "signs": "agree"}, "clean": {"rev-vdW-DF2": 0.12, "r²SCAN+rVV10": 0.03, "optB88-vdW": 0.0, "RPBE": 1.55}}, "rise_from_the_clean_face_eV": {"rev-vdW-DF2": 0.23, "r²SCAN+rVV10": 0.2, "optB88-vdW": 0.2, "RPBE": 0.73, "range": "0.53 eV, 156% of their mean size (0.03 eV without RPBE)", "signs": "agree"}, "in_rev-vdW-DF2": {"bonded": "Ta to 4 Al and 1 Ta; C to 1 Al (×3); Cl to 1 Al", "bonded_on_the_clean_face": "Ta to 4 Al and 1 Ta; C to 1 Al (×3); Cl to 1 Al", "bonds_to_the_slab_Å": {"Ta1–Ta(s)": [2.66], "Ta1–Al(s)": [2.79, 2.82, 2.85, 3.05], "C2–Al(s)": [2.32], "C6–Al(s)": [2.19], "C10–Al(s)": [2.19], "Cl14–Al(s)": [2.51]}, "own_bonds_Å": {"Ta1–C2": 2.31, "Ta1–C6": 2.36, "Ta1–C10": 2.4, "Ta1–Cl14": 2.48}, "bader_charge_e": -1.68, "bader_charges_e": {"Ta1": 0.97, "C2": -0.65, "C6": -0.71, "C10": -0.71, "Cl14": -0.72}, "work_function_eV": {"the_layer_alone": 4.45, "with_it": 4.11}, "wavenumbers_cm-1": "72 88 96 116 124 148 189 217 222 242 253 272 278 284 334 373 384 410 497 530 559 655 667 683 1195 1209 1221 1340 1349 1366 1376 1392 1404 2832 2847 2855 2895 2905 2917 2974 2977 3040", "to_the_nearest_spectators_Å": ["H9–H(l) 2.09", "H3–H(l) 2.34", "Cl14–H(l) 3.05"], "structure_Å": "Ta1 0.00 0.00 1.08; C2 1.76 1.24 1.90; H3 1.95 2.33 1.99; H4 1.33 1.00 2.90; H5 2.74 0.75 1.86; C6 -1.41 1.67 1.97; H7 -1.41 2.77 2.02; H8 -0.73 1.41 2.82; H9 -2.41 1.31 2.28; C10 1.43 -1.72 1.95; H11 1.35 -2.82 2.07; H12 0.85 -1.37 2.83; H13 2.48 -1.44 2.12; Cl14 -1.77 -1.42 2.08; Ta(s) -0.13 -0.10 -1.57; Al(s) -1.44 2.06 -0.18; Al(s) 1.24 -2.24 -0.17; Al(s) 1.32 2.08 -0.22; Al(s) -1.53 -2.27 -0.27; H(l) -4.24 0.51 2.88; H(l) 0.56 4.20 2.24; H(l) -0.90 -4.34 2.24"}, "run_times": ["a search for a fragment's layers with the learned potential PET-MAD (210 atoms): 9,324 s on 16 vCPUs (AMD EPYC).", "anneals by molecular dynamics, and relaxations with a learned potential, and not DFT (112 atoms): 101 s on one shared H100.", "relaxations with a learned potential, and not DFT, 2 runs (112 to 126 atoms): 2 s each on one shared H100.", "rev-vdW-DF2 relaxation of a slab in our DFT code, 9 runs (112 to 126 atoms): 183 to 746 s each on 16 vCPUs (AMD EPYC, Intel Xeon).", "rev-vdW-DF2 single point on a slab in our DFT code, with a search for lower electronic states, 4 runs (112 to 126 atoms): 22 to 701 s each on 16 vCPUs (AMD EPYC, Intel Xeon).", "a search for a fragment's poses with the learned potential PET-MAD (98 atoms): 1,256 s on 16 vCPUs (Intel Xeon).", "a search for a fragment's poses among spectators with the learned potential PET-MAD (126 atoms): 737 s on 16 vCPUs (AMD EPYC).", "r²SCAN+rVV10 single point on a slab in our DFT code, with a search for lower electronic states, 2 runs (112 to 126 atoms): 181 to 187 s each on 16 vCPUs (Intel Xeon).", "optB88-vdW single point on a slab in our DFT code, with a search for lower electronic states, 2 runs (112 to 126 atoms): 63 to 134 s each on 16 vCPUs (AMD EPYC, Intel Xeon).", "RPBE single point on a slab in our DFT code, with a search for lower electronic states, 2 runs (112 to 126 atoms): 47 to 128 s each on 16 vCPUs (AMD EPYC, Intel Xeon).", "rev-vdW-DF2 force constants of an adsorbate by finite differences in our DFT code, 3 runs (126 atoms): 566 to 621 s each on 16 vCPUs (AMD EPYC)."]}